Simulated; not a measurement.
{"formula": "NaZnF3", "space_group": "Pnma", "property": "electric field gradients and quadrupole couplings", "method": {"name": "r²SCAN", "program": "dft", "known_error": "In our tests on 74 crystals, 83 quadrupole couplings of various elements lay typically 10% from the measured ones, and within 25% four times in five, though small ones can be far off."}, "notes": ["The gradients are for atoms at rest. Vzz is the tensor's principal value of largest size. A coupling is the size of eQVzz/h, for the isotope's tabulated quadrupole moment Q (Stone, IAEA, INDC(NDS)-0833, 2021). A site's number counts its element's sites in the structure's order.", "The remaining notes are on the crystal's structure and ground state.", "The gap of a halide in r²SCAN is typically 25 to 35% too narrow, by our tests."], "caution": "Some of these results are doubtful; see the notes after them.", "values": {"sites": {"Na": {"Vzz_1e21_V_per_m2": -0.64, "asymmetry": 0.53, "Vzz_axis": "at 67° to its shortest bond (to F)", "isotope": "23Na", "quadrupole_coupling_size_MHz": 1.61, "highest_NQR_line_MHz": 0.841}, "Zn": {"Vzz_1e21_V_per_m2": 0.44, "asymmetry": 0.88, "isotope": "67Zn", "quadrupole_coupling_size_MHz": 1.3, "highest_NQR_line_MHz": 0.351}, "F1": {"Vzz_1e21_V_per_m2": 7.87, "asymmetry": 0.2}, "F2": {"Vzz_1e21_V_per_m2": 7.99, "asymmetry": 0.09}}}, "structure": {"cell": {"a": 5.584, "b": 7.719, "c": 5.364}, "sites": [["Na", "4c", 0.0613, 0.25, 0.4821], ["Zn", "4a", 0, 0, 0], ["F", "4c", 0.4606, 0.25, 0.6087], ["F", "8d", 0.1997, 0.5568, 0.6954]], "relaxed_in": "r²SCAN", "starting_structure": "a measured one from the Crystallography Open Database"}, "ground_state": {"method": "r²SCAN", "program": "dft", "energy_above_hull_meV_per_atom": 0, "magnetic_order": "none"}, "notes_on_the_results": {"notes": ["Where the asymmetry is near 1, Vzz's sign and axis say little."]}, "run_times": {"this_property": ["r²SCAN single point with electric field gradients (20 atoms, 180 k-points): 14 s on 4 vCPUs (AMD EPYC)."]}}